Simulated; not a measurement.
{"formula": "NaVO3", "space_group": "C2/c", "property": "infrared spectrum", "method": {"name": "r²SCAN, from the harmonic vibrations at Γ and the Born charges", "program": "dft", "known_error": "In our tests of r²SCAN on 200 measured infrared and Raman lines of 41 crystals, half of the frequencies were within 1.6% and nine in ten within 7%, soft ones worst, but no intensity was compared with a measurement."}, "notes": ["By symmetry, the optical modes are 14Ag + 16Bg, seen in Raman spectra alone; and 13Au + 14Bu, seen in infrared spectra alone.", "Only a few kinds of bond are examined in naming a mode's motion, so it may also stretch others.", "The lines are at their harmonic, transverse frequencies. Stability away from Γ wasn't calculated. Intensities are areas, averaged over directions and for a mole of the formula as it's written. A relative one has the largest as 100, and is null where symmetry forbids the line. Brackets give the direction of the field that is absorbed. Only the main shares of the kinetic energy are given.", "The remaining notes are on the crystal's structure and ground state.", "A measured crystal that otherwise matches it is reported with a distortion to a lower symmetry, which the calculated one lacks.", "In a chromate or an alkali metal's vanadate, the gap in r²SCAN can be too wide, as four were by 15 to 23% in our tests."], "structure": {"cell": {"a": 10.615, "b": 9.424, "c": 5.877, "beta": 109.62}, "sites": [["Na", "4e", 0, 0.088, 0.25], ["Na", "4e", 0, 0.7159, 0.25], ["V", "8f", 0.2078, 0.4102, 0.2327], ["O", "8f", 0.1276, 0.1001, 0.6662], ["O", "8f", 0.1434, 0.2513, 0.1738], ["O", "8f", 0.1476, 0.4967, 0.4498]], "relaxed_in": "r²SCAN", "starting_structure": "a measured one from the Crystallography Open Database"}, "values": {"infrared_active_lines": 27, "strongest_line_cm-1": 674, "its_intensity_km_per_mol": 1779, "total_intensity_km_per_mol": 3595, "highest_polar_longitudinal_frequency_cm-1": 1027, "lines": [{"frequency_cm-1": 61, "symmetry": "Bg", "relative_intensity": null, "raman_active": true, "kinetic_energy": "V 48%, O 47%"}, {"frequency_cm-1": 70, "symmetry": "Ag", "relative_intensity": null, "raman_active": true, "kinetic_energy": "O 62%, V 37%"}, {"frequency_cm-1": 78, "symmetry": "Bu (⊥ b)", "relative_intensity": 0, "raman_active": false, "kinetic_energy": "O 84%"}, {"frequency_cm-1": 91, "symmetry": "Au (∥ b)", "relative_intensity": 0, "raman_active": false, "kinetic_energy": "O 68%, V 17%, Na 15%"}, {"frequency_cm-1": 93, "symmetry": "Ag", "relative_intensity": null, "raman_active": true, "kinetic_energy": "V 45%, O 40%, Na 16%"}, {"frequency_cm-1": 94, "symmetry": "Bg", "relative_intensity": null, "raman_active": true, "kinetic_energy": "O 54%, Na 35%"}, {"frequency_cm-1": 105, "symmetry": "Bg", "relative_intensity": null, "raman_active": true, "kinetic_energy": "Na 56%, O 33%"}, {"frequency_cm-1": 111, "symmetry": "Ag", "relative_intensity": null, "raman_active": true, "kinetic_energy": "O 65%, V 19%, Na 16%"}, {"frequency_cm-1": 111, "symmetry": "Bu (⊥ b)", "relative_intensity": 0, "raman_active": false, "kinetic_energy": "Na 51%, O 40%"}, {"frequency_cm-1": 129, "symmetry": "Ag", "relative_intensity": null, "raman_active": true, "kinetic_energy": "O 53%, Na 30%, V 17%"}, {"frequency_cm-1": 157, "symmetry": "Au (∥ b)", "relative_intensity": 0, "raman_active": false, "kinetic_energy": "Na 51%, O 37%"}, {"frequency_cm-1": 162, "symmetry": "Bg", "relative_intensity": null, "raman_active": true, "kinetic_energy": "Na 46%, O 36%, V 18%"}, {"frequency_cm-1": 171, "symmetry": "Bu (⊥ b)", "relative_intensity": 1, "raman_active": false, "kinetic_energy": "Na 48%, O 40%"}, {"frequency_cm-1": 174, "symmetry": "Bg", "relative_intensity": null, "raman_active": true, "kinetic_energy": "Na 78%, O 17%"}, {"frequency_cm-1": 183, "symmetry": "Au (∥ b)", "relative_intensity": 1, "raman_active": false, "kinetic_energy": "O 51%, Na 29%, V 20%"}, {"frequency_cm-1": 191, "symmetry": "Bu (⊥ b)", "relative_intensity": 0, "raman_active": false, "kinetic_energy": "Na 85%"}, {"frequency_cm-1": 191, "symmetry": "Ag", "relative_intensity": null, "raman_active": true, "kinetic_energy": "Na 64%, O 26%"}, {"frequency_cm-1": 195, "symmetry": "Bu (⊥ b)", "relative_intensity": 5, "raman_active": false, "kinetic_energy": "Na 74%, O 17%"}, {"frequency_cm-1": 212, "symmetry": "Au (∥ b)", "relative_intensity": 0, "raman_active": false, "kinetic_energy": "O 50%, Na 44%"}, {"frequency_cm-1": 214, "symmetry": "Bg", "relative_intensity": null, "raman_active": true, "kinetic_energy": "Na 64%, O 32%"}, {"frequency_cm-1": 216, "symmetry": "Bu (⊥ b)", "relative_intensity": 1, "raman_active": false, "kinetic_energy": "O 58%, Na 26%, V 17%"}, {"frequency_cm-1": 227, "symmetry": "Ag", "relative_intensity": null, "raman_active": true, "kinetic_energy": "Na 55%, O 44%"}, {"frequency_cm-1": 231, "symmetry": "Bg", "relative_intensity": null, "raman_active": true, "kinetic_energy": "Na 62%, O 32%"}, {"frequency_cm-1": 243, "symmetry": "Bu (⊥ b)", "relative_intensity": 2, "raman_active": false, "kinetic_energy": "Na 52%, O 24%, V 24%"}, {"frequency_cm-1": 249, "symmetry": "Bg", "relative_intensity": null, "raman_active": true, "kinetic_energy": "O 56%, V 28%, Na 16%"}, {"frequency_cm-1": 250, "symmetry": "Au (∥ b)", "relative_intensity": 0, "raman_active": false, "kinetic_energy": "O 59%, V 24%, Na 17%"}, {"frequency_cm-1": 252, "symmetry": "Ag", "relative_intensity": null, "raman_active": true, "kinetic_energy": "O 53%, V 32%"}, {"frequency_cm-1": 256, "symmetry": "Au (∥ b)", "relative_intensity": 1, "raman_active": false, "kinetic_energy": "O 64%, Na 22%"}, {"frequency_cm-1": 260, "symmetry": "Bg", "relative_intensity": null, "raman_active": true, "kinetic_energy": "O 59%, Na 34%"}, {"frequency_cm-1": 264, "symmetry": "Ag", "relative_intensity": null, "raman_active": true, "kinetic_energy": "O 91%"}, {"frequency_cm-1": 284, "symmetry": "Bu (⊥ b)", "relative_intensity": 0, "raman_active": false, "kinetic_energy": "O 85%"}, {"frequency_cm-1": 321, "symmetry": "Bg", "relative_intensity": null, "raman_active": true, "kinetic_energy": "O 90%"}, {"frequency_cm-1": 342, "symmetry": "Bu (⊥ b)", "relative_intensity": 6, "raman_active": false, "kinetic_energy": "O 76%, V 21%"}, {"frequency_cm-1": 344, "symmetry": "Au (∥ b)", "relative_intensity": 0, "raman_active": false, "kinetic_energy": "O 88%"}, {"frequency_cm-1": 349, "symmetry": "Bg", "relative_intensity": null, "raman_active": true, "kinetic_energy": "O 95%"}, {"frequency_cm-1": 355, "symmetry": "Au (∥ b)", "relative_intensity": 0, "raman_active": false, "kinetic_energy": "O 90%"}, {"frequency_cm-1": 365, "symmetry": "Bu (⊥ b)", "relative_intensity": 0, "raman_active": false, "kinetic_energy": "O 93%"}, {"frequency_cm-1": 367, "symmetry": "Ag", "relative_intensity": null, "raman_active": true, "kinetic_energy": "O 85%"}, {"frequency_cm-1": 383, "symmetry": "Au (∥ b)", "relative_intensity": 2, "raman_active": false, "kinetic_energy": "O 86%"}, {"frequency_cm-1": 387, "symmetry": "Ag", "relative_intensity": null, "raman_active": true, "kinetic_energy": "O 85%"}, {"frequency_cm-1": 390, "symmetry": "Bg", "relative_intensity": null, "raman_active": true, "kinetic_energy": "O 86%"}, {"frequency_cm-1": 485, "symmetry": "Bu (⊥ b)", "relative_intensity": 1, "raman_active": false, "kinetic_energy": "O 62%, V 37%"}, {"frequency_cm-1": 517, "symmetry": "Ag", "relative_intensity": null, "raman_active": true, "kinetic_energy": "O 69%, V 31%"}, {"frequency_cm-1": 554, "symmetry": "Au (∥ b)", "relative_intensity": 0, "raman_active": false, "kinetic_energy": "V 72%, O 28%"}, {"frequency_cm-1": 558, "symmetry": "Bg", "relative_intensity": null, "raman_active": true, "kinetic_energy": "V 73%, O 27%"}, {"frequency_cm-1": 674, "symmetry": "Bu (⊥ b)", "relative_intensity": 100, "raman_active": false, "kinetic_energy": "O 81%, V 19%", "motion": "stretches V–O"}, {"frequency_cm-1": 677, "symmetry": "Ag", "relative_intensity": null, "raman_active": true, "kinetic_energy": "O 81%, V 19%", "motion": "stretches V–O"}, {"frequency_cm-1": 838, "symmetry": "Au (∥ b)", "relative_intensity": 31, "raman_active": false, "kinetic_energy": "O 78%, V 22%", "motion": "stretches V–O"}, {"frequency_cm-1": 861, "symmetry": "Bg", "relative_intensity": null, "raman_active": true, "kinetic_energy": "O 76%, V 24%", "motion": "stretches V–O"}, {"frequency_cm-1": 936, "symmetry": "Bg", "relative_intensity": null, "raman_active": true, "kinetic_energy": "O 87%", "motion": "stretches V–O"}, {"frequency_cm-1": 938, "symmetry": "Ag", "relative_intensity": null, "raman_active": true, "kinetic_energy": "O 67%, V 33%", "motion": "stretches V–O"}, {"frequency_cm-1": 938, "symmetry": "Bu (⊥ b)", "relative_intensity": 32, "raman_active": false, "kinetic_energy": "O 69%, V 31%", "motion": "stretches V–O"}, {"frequency_cm-1": 943, "symmetry": "Au (∥ b)", "relative_intensity": 0, "raman_active": false, "kinetic_energy": "O 92%", "motion": "stretches V–O"}, {"frequency_cm-1": 967, "symmetry": "Bg", "relative_intensity": null, "raman_active": true, "kinetic_energy": "O 75%, V 25%", "motion": "stretches V–O"}, {"frequency_cm-1": 976, "symmetry": "Au (∥ b)", "relative_intensity": 14, "raman_active": false, "kinetic_energy": "O 71%, V 29%", "motion": "stretches V–O"}, {"frequency_cm-1": 993, "symmetry": "Ag", "relative_intensity": null, "raman_active": true, "kinetic_energy": "O 80%, V 20%", "motion": "stretches V–O"}, {"frequency_cm-1": 993, "symmetry": "Bu (⊥ b)", "relative_intensity": 0, "raman_active": false, "kinetic_energy": "O 78%, V 22%", "motion": "stretches V–O"}]}, "ground_state": {"method": "r²SCAN", "program": "dft", "energy_above_hull_meV_per_atom": 0, "magnetic_order": "none"}, "notes_on_the_results": {"notes": ["The Born charges, as means over directions and each element's atoms, are 1.21 for Na, 3.72 for V and −1.64 for O. A line's dipole needn't follow from the mean Born charges, since their principal values run from 1.00 to 1.50 for Na, from 2.81 to 4.99 for V and from −5.05 to −0.65 for O.", "The remaining notes are on the crystal's structure and ground state.", "The crystal's relaxation began in space group Cc with 20 atoms in the primitive cell, and ended within 0.03 Å of the higher symmetry of space group C2/c."]}, "run_times": {"this_property": ["r²SCAN DFPT Γ-point phonons, permittivity and Born charges with their ground state (20 atoms, 36 k-points, further k-points of its own for the field's response): 36 s on 16 vCPUs (AMD EPYC)."]}}